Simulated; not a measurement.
{"material": "amorphous SiO₂/largely crystalline HfO₂ with an oxide layer of 50% Lu and 50% Sr", "family": "dipole layers between amorphous silica and largely crystalline hafnia", "design": {"dopant": "Sr", "codopant": "Lu", "share": 50}, "added_cations_1e14_per_cm2": {"Lu": 3.63, "Sr": 3.63}, "method": "Learned potentials made this structure. NEP89 quenched the two films, and PET-MAD relaxed them, and then, with every mass set to 25 u, melted the middle of the stack at 5000 K, held it at 3200 K for 4.5 ps, cooled it to 1400 K in 9 ps and then to 100 K, and relaxed it. r²SCAN at 500 eV (PAW, Γ point, dipole correction) then relaxed it for up to 12 steps, towards 0.12 eV/Å. Atoms tagged 0 stayed where the potentials put them, and those tagged 2 moved as one body. The undoped stacks' and crystalline oxides' values were calculated beforehand in the DFT code, with the same PAW files. A threshold shift is the vacuum step of a blank, which is the same stack with a layer of HfO₂, less this stack's.", "check_against_measurements": "This method missed its check: for six elements, differences between mean shifts were 0.32 V off, where 0.25 was allowed and predicting no change gives 0.44. That supports a large change's direction, and not its size. The other quantities are unchecked. No measured shift was compared for Lu. Measured with Sr alone, in other stacks: the most negative of five caps of unknown dose (Kirsch et al., Applied Physics Letters, 2008), whose shifts were 0.25 to 0.6 V in size (Sivasubramani et al., VLSI Symposium 2007).", "limits": "There is no silicon channel, gate metal or fixed charge, and the layer was put at the interface by hand. The potentials have no explicit long-range electrostatics. PET-MAD's energies favour large dipoles more than r²SCAN's do, so it probably exaggerates differences between layers. The slab's free faces can set its gap. The melt's height is fixed by an assumed volume for each oxide, which the added thickness mostly repeats.", "note": "This is one small glass. Its step scatters from glass to glass by 0.6 to 1.2 V, depending on the layer, so only the mean of many is a prediction. A state's shares are as the DFT code divides it among the atoms, and another division would give other shares.", "zero_of_the_shifts": "The blank only adds HfO₂ to HfO₂, which should shift nothing, yet its vacuum step lies 0.26 ± 0.05 V from that of the stack with no layer, for an unknown cause. So the zero of these shifts is unsure by about that much, and those from the blank were mostly more negative than the measured ones.", "threshold_shift_of_all_cells_V": {"mean": -0.801, "standard_error": 0.08, "cells": 128, "mean_from_the_stack_with_no_layer": -0.537}, "r2SCAN": {"vacuum_step_hafnia_less_silica_eV": 0.001, "slab_gap_eV": 3.664, "highest_filled_state_shares": {"Si": 0.0, "O": 0.9, "Hf": 0.02, "Sr": 0.02, "Lu": 0.07}, "lowest_empty_state_shares": {"Si": 0.19, "O": 0.67, "Hf": 0.02, "Sr": 0.11, "Lu": 0.02}, "threshold_shift_V": -1.541, "largest_force_left_eV_per_angstrom": 0.089, "dopants": {"Lu": {"effective_coordination_number": 5.09, "oxygen_bond_angstrom": 2.203, "share_of_its_oxygens_on_Si": 0.21, "share_of_its_oxygens_on_Hf": 0.84}, "Sr": {"effective_coordination_number": 5.2, "oxygen_bond_angstrom": 2.499, "share_of_its_oxygens_on_Si": 0.75, "share_of_its_oxygens_on_Hf": 0.4}}, "Si_O_Si_bridges": 43, "oxygens_on_one_Si": 11, "O_O_bonds": 0}, "structure_from_the_learned_potentials": {"cell_angstrom": [10.5, 10.5, 30.0], "elements": "Si O Si O O O O Si Si Si O Si Si O O O O O Si O O O Si Si O O Si O O Si Si O Si O O O O O Si O O Si O O O O O Si Si O O O O Si Si O O O O O O Si Si O O O O Si O Si O O O Hf Hf O Hf Hf O Hf Hf O O O O O O O O O Hf Hf Hf O O O O O O O Hf Hf Hf Hf O O O O Hf O O O Hf O O Hf O O O O O Hf O O O O O Hf O O O O Hf O Hf Hf Hf Hf O O O O O Hf Sr Lu Lu O Lu O O Sr O O Sr O Lu O O O Sr O", "tags": "111110010000110110011101010101100001001110000101001011000001110010111011222111211211211111222111121211121212111112122212112122121112111112111221111111111111111111", "positions_angstrom": [[6.075, 6.465, 9.916], [0.181, 0.332, 12.519], [0.026, 1.075, 15.894], [3.92, 9.814, 13.657], [7.628, 10.399, 10.608], [4.228, 0.771, 6.396], [3.615, 0.023, 8.75], [0.393, 7.161, 10.376], [8.544, 1.323, 6.512], [1.654, 8.799, 7.016], [7.317, 7.693, 6.493], [6.32, 3.353, 6.548], [6.618, 5.451, 12.935], [6.606, 2.648, 10.71], [10.498, 6.438, 8.937], [6.008, 6.402, 14.049], [6.207, 6.095, 11.532], [3.289, 8.769, 6.847], [4.272, 9.977, 7.365], [6.622, 8.072, 10.22], [1.879, 2.998, 11.93], [8.276, 5.455, 12.988], [1.027, 1.058, 6.227], [5.572, 3.247, 9.53], [3.034, 5.487, 8.413], [4.06, 2.773, 10.112], [7.544, 6.204, 7.136], [10.26, 6.434, 11.707], [8.376, 9.32, 8.376], [5.353, 10.446, 13.439], [6.42, 2.483, 12.343], [3.107, 3.1, 7.522], [0.102, 6.146, 7.357], [7.594, 2.522, 5.963], [7.888, 10.376, 6.096], [7.774, 1.972, 13.103], [9.104, 5.886, 6.829], [1.35, 9.315, 8.558], [2.725, 3.562, 10.716], [9.907, 0.633, 10.063], [2.02, 7.152, 10.392], [2.081, 4.222, 8.057], [1.308, 1.248, 7.833], [0.946, 4.78, 7.05], [2.177, 1.953, 5.449], [0.912, 8.566, 16.345], [8.712, 1.345, 8.156], [7.227, 8.972, 11.348], [7.343, 9.203, 7.096], [6.665, 4.953, 6.555], [5.215, 1.422, 12.692], [1.139, 9.95, 5.969], [6.134, 9.404, 12.478], [3.217, 6.182, 9.846], [8.544, 0.18, 9.28], [5.803, 9.532, 7.488], [6.145, 2.661, 8.026], [0.892, 7.412, 6.708], [7.179, 6.339, 8.714], [6.061, 3.927, 12.978], [1.568, 3.676, 9.509], [0.33, 10.24, 11.073], [2.012, 0.276, 8.944], [4.918, 3.121, 5.711], [3.24, 5.081, 11.054], [10.025, 1.533, 5.867], [1.812, 0.324, 10.552], [9.147, 6.908, 12.884], [5.543, 4.828, 9.526], [3.613, 2.255, 6.222], [4.512, 7.102, 9.833], [8.344, 8.17, 12.228], [2.115, 9.722, 22.702], [9.121, 8.051, 23.832], [0.382, 5.614, 22.224], [0.281, 6.38, 20.242], [9.125, 2.676, 21.575], [7.804, 1.462, 15.217], [9.131, 4.625, 22.73], [3.762, 5.229, 18.747], [5.651, 7.973, 20.09], [7.372, 6.806, 23.96], [3.944, 5.48, 16.8], [7.392, 3.702, 21.14], [5.62, 1.658, 23.407], [3.894, 9.045, 20.46], [7.427, 9.028, 20.455], [9.694, 2.386, 15.346], [8.986, 4.41, 18.313], [4.164, 0.901, 17.373], [3.862, 0.323, 23.239], [7.364, 0.322, 23.251], [5.619, 8.059, 23.826], [2.212, 9.763, 18.768], [3.887, 3.75, 21.039], [9.139, 1.658, 19.676], [2.071, 4.207, 18.812], [3.874, 9.245, 24.542], [6.95, 5.699, 16.504], [9.122, 1.655, 23.422], [0.36, 0.44, 19.417], [3.864, 0.426, 19.503], [5.703, 9.8, 16.814], [3.882, 5.617, 22.222], [3.882, 6.447, 20.359], [2.121, 1.659, 23.404], [7.374, 6.423, 20.296], [2.11, 7.152, 22.026], [5.282, 6.805, 15.973], [3.965, 1.21, 21.434], [6.892, 8.388, 16.197], [7.352, 1.154, 21.415], [2.111, 2.695, 21.523], [5.632, 4.631, 22.719], [9.29, 10.48, 15.651], [0.361, 0.321, 23.25], [5.612, 7.151, 22.02], [3.872, 6.804, 23.963], [3.558, 6.889, 14.724], [0.367, 9.241, 24.551], [9.138, 9.741, 18.71], [7.519, 0.377, 19.443], [7.361, 9.244, 24.551], [7.11, 0.867, 17.31], [2.131, 4.629, 22.721], [0.372, 6.8, 23.969], [5.697, 9.727, 18.838], [7.387, 5.615, 22.222], [0.357, 3.721, 21.086], [4.101, 8.648, 16.544], [5.671, 1.722, 19.572], [5.621, 9.724, 22.69], [7.3, 5.53, 18.425], [8.977, 7.09, 18.194], [0.353, 5.18, 18.548], [9.142, 7.978, 20.009], [5.643, 2.704, 21.564], [2.118, 8.054, 23.831], [0.494, 5.506, 16.613], [5.576, 6.968, 18.37], [0.364, 1.18, 21.435], [9.125, 7.148, 22.024], [9.115, 9.718, 22.705], [2.15, 7.998, 20.064], [2.469, 1.069, 13.078], [2.11, 6.806, 16.227], [9.256, 8.375, 16.346], [0.52, 0.98, 17.439], [2.358, 10.067, 16.65], [0.398, 9.03, 20.379], [6.116, 0.248, 14.851], [8.944, 4.742, 15.603], [2.193, 6.831, 18.432], [1.432, 0.851, 15.142], [9.909, 2.581, 11.833], [0.016, 8.71, 10.695], [5.665, 2.534, 17.51], [2.163, 1.597, 19.737], [9.557, 7.188, 14.405], [5.634, 4.291, 18.69], [4.135, 7.512, 12.642], [6.917, 3.026, 15.837]]}, "structure_after_r2SCAN": {"cell_angstrom": [10.5, 10.5, 30.0], "elements": "Si O Si O O O O Si Si Si O Si Si O O O O O Si O O O Si Si O O Si O O Si Si O Si O O O O O Si O O Si O O O O O Si Si O O O O Si Si O O O O O O Si Si O O O O Si O Si O O O Hf Hf O Hf Hf O Hf Hf O O O O O O O O O Hf Hf Hf O O O O O O O Hf Hf Hf Hf O O O O Hf O O O Hf O O Hf O O O O O Hf O O O O O Hf O O O O Hf O Hf Hf Hf Hf O O O O O Hf Sr Lu Lu O Lu O O Sr O O Sr O Lu O O O Sr O", "tags": "111110010000110110011101010101100001001110000101001011000001110010111011222111211211211111222111121211121212111112122212112122121112111112111221111111111111111111", "positions_angstrom": [[6.107, 6.395, 9.931], [0.225, 0.287, 12.535], [0.331, 0.965, 15.712], [4.067, 9.722, 13.727], [7.669, 10.316, 10.618], [4.228, 0.771, 6.396], [3.615, 0.023, 8.75], [0.452, 7.174, 10.349], [8.544, 1.323, 6.512], [1.654, 8.799, 7.016], [7.317, 7.693, 6.493], [6.32, 3.353, 6.548], [6.818, 5.301, 12.886], [6.62, 2.571, 10.674], [10.498, 6.438, 8.937], [6.322, 6.318, 13.984], [6.353, 5.917, 11.488], [3.289, 8.769, 6.847], [4.272, 9.977, 7.365], [6.633, 7.996, 10.29], [1.974, 2.969, 11.965], [8.479, 5.27, 12.877], [1.027, 1.058, 6.227], [5.584, 3.211, 9.535], [3.034, 5.487, 8.413], [4.074, 2.753, 10.116], [7.544, 6.204, 7.136], [10.4, 6.38, 11.661], [8.376, 9.32, 8.376], [5.489, 10.366, 13.463], [6.516, 2.36, 12.305], [3.107, 3.1, 7.522], [0.102, 6.146, 7.357], [7.594, 2.522, 5.963], [7.888, 10.376, 6.096], [7.864, 1.8, 13.021], [9.104, 5.886, 6.829], [1.35, 9.315, 8.558], [2.75, 3.555, 10.722], [9.901, 0.64, 10.066], [2.071, 7.196, 10.327], [2.081, 4.222, 8.057], [1.308, 1.248, 7.833], [0.946, 4.78, 7.05], [2.177, 1.953, 5.449], [1.245, 8.415, 16.185], [8.712, 1.345, 8.156], [7.326, 8.884, 11.371], [7.343, 9.203, 7.096], [6.665, 4.953, 6.555], [5.303, 1.308, 12.661], [1.139, 9.95, 5.969], [6.278, 9.309, 12.538], [3.24, 6.177, 9.843], [8.544, 0.18, 9.28], [5.803, 9.532, 7.488], [6.145, 2.661, 8.026], [0.892, 7.412, 6.708], [7.179, 6.339, 8.714], [6.205, 3.801, 12.979], [1.598, 3.67, 9.515], [0.311, 10.244, 11.069], [2.012, 0.276, 8.944], [4.918, 3.121, 5.711], [3.247, 5.08, 11.049], [10.025, 1.533, 5.867], [1.802, 0.324, 10.539], [9.283, 6.778, 12.836], [5.554, 4.789, 9.487], [3.613, 2.255, 6.222], [4.562, 7.051, 9.862], [8.44, 8.027, 12.203], [2.466, 9.628, 22.55], [9.472, 7.957, 23.68], [0.733, 5.52, 22.072], [0.625, 6.288, 20.104], [9.474, 2.577, 21.43], [8.071, 1.303, 15.135], [9.482, 4.531, 22.578], [4.093, 5.068, 18.673], [5.996, 7.868, 19.951], [7.723, 6.712, 23.808], [4.298, 5.314, 16.726], [7.744, 3.614, 20.98], [5.97, 1.565, 23.254], [4.218, 8.946, 20.324], [7.78, 8.934, 20.323], [10.004, 2.241, 15.025], [9.332, 4.274, 18.192], [4.481, 0.771, 17.244], [4.213, 0.229, 23.087], [7.714, 0.229, 23.099], [5.97, 7.965, 23.674], [2.534, 9.644, 18.596], [4.236, 3.675, 20.852], [9.48, 1.536, 19.535], [2.406, 4.056, 18.717], [4.225, 9.151, 24.39], [7.302, 5.571, 16.399], [9.473, 1.561, 23.27], [0.702, 0.342, 19.252], [4.187, 0.308, 19.366], [6.015, 9.654, 16.727], [4.233, 5.524, 22.07], [4.248, 6.364, 20.21], [2.472, 1.565, 23.252], [7.728, 6.335, 20.153], [2.461, 7.058, 21.874], [5.62, 6.659, 15.917], [4.3, 1.134, 21.282], [7.226, 8.291, 16.082], [7.691, 1.072, 21.266], [2.455, 2.591, 21.369], [5.983, 4.537, 22.567], [9.591, 10.37, 15.544], [0.712, 0.227, 23.097], [5.963, 7.057, 21.868], [4.222, 6.71, 23.811], [3.88, 6.703, 14.641], [0.718, 9.147, 24.399], [9.474, 9.614, 18.537], [7.861, 0.265, 19.308], [7.712, 9.15, 24.399], [7.429, 0.738, 17.178], [2.482, 4.535, 22.569], [0.723, 6.706, 23.817], [6.028, 9.616, 18.737], [7.738, 5.521, 22.07], [0.698, 3.631, 20.923], [4.428, 8.494, 16.451], [6.008, 1.607, 19.426], [5.972, 9.63, 22.538], [7.647, 5.388, 18.32], [9.344, 6.946, 18.063], [0.7, 5.039, 18.443], [9.49, 7.872, 19.866], [5.996, 2.609, 21.412], [2.469, 7.96, 23.679], [0.86, 5.294, 16.496], [5.956, 6.867, 18.23], [0.712, 1.095, 21.283], [9.476, 7.054, 21.872], [9.466, 9.624, 22.553], [2.481, 7.895, 19.913], [2.641, 0.919, 12.877], [2.438, 6.637, 16.134], [9.577, 8.268, 16.276], [0.812, 0.925, 17.264], [2.697, 9.931, 16.462], [0.737, 8.941, 20.233], [6.306, 0.196, 14.823], [9.286, 4.605, 15.536], [2.522, 6.67, 18.32], [1.733, 0.703, 14.977], [10.051, 2.619, 12.169], [0.028, 8.708, 10.673], [5.97, 2.409, 17.38], [2.496, 1.479, 19.586], [9.743, 7.02, 14.34], [5.988, 4.166, 18.581], [4.384, 7.432, 12.621], [7.298, 2.914, 15.76]]}, "run_times": ["melt and quench of 2 cells with the learned potential PET-MAD, 64 runs (162 atoms): 1,963 to 6,374 s each on 4 vCPUs (AMD EPYC, Intel Xeon).", "r²SCAN relaxation, 128 runs (162 atoms): 132 to 959 s each on 16 vCPUs (AMD EPYC, Intel Xeon).", "HSE06 single point, 4 runs (162 atoms): 443 to 1,154 s each on 16 vCPUs (AMD EPYC, Intel Xeon)."]}